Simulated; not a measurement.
{"formula": "Na4PbSi2Se6", "space_group": "C2", "property": "electric field gradients and quadrupole couplings", "method": {"name": "r²SCAN+rVV10", "program": "dft", "known_error": "In our tests on 74 crystals, 83 quadrupole couplings of various elements lay typically 10% from the measured ones, and within 25% four times in five, though small ones can be far off."}, "notes": ["The gradients are for atoms at rest. Vzz is the tensor's principal value of largest size. A coupling is the size of eQVzz/h, for the isotope's tabulated quadrupole moment Q (Stone, IAEA, INDC(NDS)-0833, 2021). A site's number counts its element's sites in the structure's order.", "Spin–orbit coupling is left out, which can move the gradients at and beside Pb. In our tests it moved some heavy elements' by next to nothing, and Bi's in Bi₂Se₃ by over half.", "We haven't compared a gradient at Pb with measurement, so the known error doesn't cover it.", "The remaining notes are on the crystal's structure and ground state.", "The gap in r²SCAN+rVV10 is typically 20 to 30% too narrow, by our tests.", "With spin–orbit coupling a gap in r²SCAN+rVV10 is usually too narrow, so it needn't be nearer the real one than the gap without."], "values": {"sites": {"Na1": {"Vzz_1e21_V_per_m2": -0.56, "asymmetry": 0.05, "Vzz_axis": "towards a neighbouring Se", "isotope": "23Na", "quadrupole_coupling_size_MHz": 1.42, "highest_NQR_line_MHz": 0.708}, "Na2": {"Vzz_1e21_V_per_m2": 0.97, "asymmetry": 0.33, "Vzz_axis": "towards a neighbouring Se", "isotope": "23Na", "quadrupole_coupling_size_MHz": 2.44, "highest_NQR_line_MHz": 1.24}, "Na3": {"Vzz_1e21_V_per_m2": -0.51, "asymmetry": 0.01, "Vzz_axis": "towards a neighbouring Se", "isotope": "23Na", "quadrupole_coupling_size_MHz": 1.28, "highest_NQR_line_MHz": 0.641}, "Na4": {"Vzz_1e21_V_per_m2": -0.16, "asymmetry": 0.28, "Vzz_axis": "at 47° to its shortest bond (to Se)", "isotope": "23Na", "quadrupole_coupling_size_MHz": 0.402, "highest_NQR_line_MHz": 0.204}, "Pb": {"Vzz_1e21_V_per_m2": -1.33, "asymmetry": 0.75}, "Si": {"Vzz_1e21_V_per_m2": -3.2, "asymmetry": 0.1}, "Se1": {"Vzz_1e21_V_per_m2": 24.3, "asymmetry": 0.45}, "Se2": {"Vzz_1e21_V_per_m2": 24.0, "asymmetry": 0.44}, "Se3": {"Vzz_1e21_V_per_m2": 24.2, "asymmetry": 0.43}}}, "structure": {"cell": {"a": 7.034, "b": 12.147, "c": 7.873, "beta": 107.39}, "sites": [["Na", "2a", 0, 0, 0], ["Na", "2a", 0, 0.3206, 0], ["Na", "2a", 0, 0.6498, 0], ["Na", "2b", 0, 0.4893, 0.5], ["Pb", "2b", 0, 0.1585, 0.5], ["Si", "4c", 0.0503, 0.8239, 0.6551], ["Se", "4c", 0.2263, 0.8261, 0.2512], ["Se", "4c", 0.2326, 0.6673, 0.747], ["Se", "4c", 0.2408, 0.9771, 0.7492]], "relaxed_in": "r²SCAN+rVV10", "starting_structure": "a calculated one from the Materials Project"}, "ground_state": {"method": "r²SCAN+rVV10", "program": "dft", "energy_above_hull_meV_per_atom": 0, "magnetic_order": "none"}, "run_times": {"this_property": ["r²SCAN+rVV10 single point with electric field gradients (13 atoms, 135 k-points): 14 s on 16 vCPUs (AMD EPYC)."]}}